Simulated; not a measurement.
{"formula": "Y4CON2", "space_group": "I4/mmm", "property": "electric field gradients and quadrupole couplings", "method": {"name": "r²SCAN", "program": "dft", "known_error": "In our tests on 74 crystals, 83 quadrupole couplings of various elements lay typically 10% from the measured ones, and within 25% four times in five, though small ones can be far off."}, "notes": ["The gradients are for atoms at rest. Vzz is the tensor's principal value of largest size. A coupling is the size of eQVzz/h, for the isotope's tabulated quadrupole moment Q (Stone, IAEA, INDC(NDS)-0833, 2021). A site's number counts its element's sites in the structure's order."], "caution": "Some of these results are doubtful; see the notes after them.", "structure": {"cell": {"a": 4.918, "c": 9.883}, "sites": [["Y", "4c", 0, 0.5, 0], ["Y", "4e", 0, 0, 0.2465], ["C", "2a", 0, 0, 0], ["O", "2b", 0, 0, 0.5], ["N", "4d", 0, 0.5, 0.25]], "relaxed_in": "r²SCAN", "starting_structure": "a calculated one from the Alexandria database"}, "values": {"sites": {"Y1": {"Vzz_1e21_V_per_m2": 13.1, "asymmetry": 0.8}, "Y2": {"Vzz_1e21_V_per_m2": 2.67, "asymmetry": 0.0}, "C": {"Vzz_1e21_V_per_m2": -0.72, "asymmetry": 0.0}, "O": {"Vzz_1e21_V_per_m2": 0.31, "asymmetry": 0.0, "isotope": "17O", "quadrupole_coupling_size_MHz": 0.194, "highest_NQR_line_MHz": 0.058}, "N": {"Vzz_1e21_V_per_m2": 0.18, "asymmetry": 0.0, "Vzz_axis": "along c (towards a neighbouring Y)", "isotope": "14N", "quadrupole_coupling_size_MHz": 0.091, "highest_NQR_line_MHz": 0.068}}}, "ground_state": {"method": "r²SCAN", "program": "dft", "energy_above_hull_meV_per_atom": 0, "magnetic_order": "none"}, "notes_on_the_results": {"notes": ["By Löwdin's projections, N's p orbital along the axis of Vzz holds 1.43 electrons, and the two across it 1.43 each on average. These counts move charge from anions to cations, so they compare only between sites with like neighbours, and to about 0.03 electron. In our tests an imbalance of under 0.2 electron followed the gradient poorly.", "At Y1, Y2, C and O, a coarser mesh of k-points may change the gradient by up to a quarter, or by 0.04 × 10²¹ V/m² where it is small.", "Where the asymmetry is near 1, Vzz's sign and axis say little.", "The remaining notes are on the crystal's structure and ground state.", "The ground state's bands, in r²SCAN, touch or overlap only slightly, and that functional can close a real gap."]}, "run_times": {"this_property": ["r²SCAN single point with electric field gradients (8 atoms, 3,456 k-points): 9 s on 16 vCPUs (AMD EPYC).", "r²SCAN single point with electric field gradients (8 atoms, 1,600 k-points): 14 s on 4 vCPUs (AMD EPYC).", "r²SCAN single point (8 atoms, 800 k-points): 13 s on 4 vCPUs (AMD EPYC).", "Together these used 4.2 vCPU-minutes."]}}